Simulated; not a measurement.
{"material": "P6₃/mmc Ti₂AlC(0001) on Fd-3m HfMo₂(111)", "family": "joints between two conductors", "design": {"substrate": "HfMo2", "film": "Ti2AlC", "fit": 1}, "method": "One abrupt interface between two stoichiometric slabs in vacuum, at 0 K, with the film strained to the substrate. Indices are on the axes of each space group's standard setting. Each crystal was relaxed beforehand in r²SCAN+rVV10 in VASP. The learned potential PET-MAD ranked its faces and endings, and with D3 chose the arrangement, and but for magnetic metals and some other magnets set the film's thinning and inner displacements and each slab's far face, which DFT holds as they are. r²SCAN+rVV10 in our DFT code (PAW, 480 eV, dipole correction) relaxed up to 6 Å on each side of the interface, and the same atoms of each slab alone, for up to three pairs of endings. The values are those of the pair with the highest work of separation less the cost of its two cuts, which is the potential's less what the bare slabs gain in DFT.", "check_against_measurements": {"summary": "The works were compared with published values for 30 pairs. The 6 pairs of solid elements, whose values rest on estimated surface energies, were 0.27 J/m² off (root mean square), but the 24 of a metal on a carbide, nitride or boride, mostly measured as liquid drops and then raised by 28% (the median by which the solid metals' calculated surface energies exceed their liquids' measured surface tensions), were 1.3 J/m² too high on average, and their differences hardly beat predicting none (1.15 against 1.26 J/m²). The work functions of 41 faces, nearly all of elements, were 0.31 eV off, and 0.11 eV too low on average. Works between other compounds, and the distance, are unchecked. About a fifth of the library was added after this comparison: most of its magnets, ordered alloys and semimetals, every crystal of over 24 atoms, and those with Pr, Nd or a noble gas.", "properties": {"work of separation": {"bar": "missed, with an error in a change of 1.18 J/m², against a bar of 0.45 and 1.44 for predicting no change", "least_change_taken_as_resolved": "1.45 J/m²"}, "contact potential": {"bar": "missed, with an error in a change of 0.41 eV, against a bar of 0.30 and 0.82 for predicting no change", "least_change_taken_as_resolved": "0.45 eV"}}}, "warnings": ["Nothing tests how far the two crystals would react in time, or whether this interface could be grown. Other faces, endings or oxygen contents can give very different values."], "substrate": {"formula": "HfMo2", "space_group": "Fd-3m", "lattice_lengths_A": [7.535, 7.535, 7.535], "face": "(111)", "cells_in_the_ending": 1, "outer_planes_before_relaxing": "Mo₃, Hf at 1.6 Å, Mo at 2.2 Å, Hf at 2.7 Å", "on_the_relaxed_bare_face": "each element's outermost atom lies at a depth of 0.0 Å for Mo and 1.5 Å for Hf", "bare_work_function_eV": 4.78}, "film": {"formula": "Ti2AlC", "space_group": "P6_3/mmc", "lattice_lengths_A": [3.052, 3.052, 13.682], "face": "(0001)", "cells_in_the_ending": 1, "outer_planes_before_relaxing": "Ti, C at 1.1 Å, Ti at 2.3 Å", "on_the_relaxed_bare_face": "each element's outermost atom lies at a depth of 0.0 Å for Ti, 1.1 Å for C and 4.5 Å for Al", "note": "The lattice lengths are the unstrained crystal's, and the bare levels the strained film's.", "bare_work_function_eV": 4.82}, "fit": "3 cells of Ti₂AlC(0001) on 1 of HfMo₂(111), with [01-10] along [10-1], in 24.6 Å² and 42 atoms; the film is strained by +0.8% and +0.8% in the plane and −0.4% along its normal", "values": {"work_of_separation_J_per_m2": 5.41, "shortest_distance_across_A": 2.78, "contact_potential_eV": 0.04}, "standard_errors": {}, "definitions": {"work_of_separation_J_per_m2": "The energy to part the interface into two relaxed slabs, with the film still strained.", "shortest_distance_across_A": "The shortest distance between an atom of the substrate and one of the film.", "contact_potential_eV": "The film's work function less the substrate's, on the bare faces that join."}, "search": ["the learned potential PET-MAD, with D3's dispersion, relaxed 48 placings of 6 pairs of endings, and has a work of separation of 5.86 J/m² for this one", "HfMo₂ ends, before relaxing and in one cell of its face, in Mo₃, Hf at 1.6 Å, Mo at 2.2 Å, Hf at 2.7 Å", "Ti₂AlC ends, before relaxing and in one cell of its face, in Ti, C at 1.1 Å, Ti at 2.3 Å"], "other_endings": ["in the same DFT with Ti₂AlC ending in Al, Ti at 2.3 Å, which ranks 0.79 J/m² behind: contact potential −0.49 eV and work of separation 4.61 J/m², with a bare work function of 4.29 eV for Ti₂AlC and Al–Mo nearest across (its joined cell's furthest atom, of Al, moved 0.63 Å)", "in the same DFT with HfMo₂ ending in Hf, Mo at 0.5 Å, Hf at 1.1 Å, Mo₃ at 2.7 Å and Ti₂AlC ending in Al, Ti at 2.3 Å, which ranks 0.91 J/m² behind: contact potential +0.57 eV and work of separation 4.51 J/m², with a bare work function of 3.71 eV for HfMo₂, a bare work function of 4.29 eV for Ti₂AlC and Al–Mo nearest across (its joined cell's furthest atom, of Al, moved 0.85 Å)"], "bonding": "shortest distance across 2.78 Å (Ti–Mo, the film's atom first); contacts within 1.17 times their covalent radii and 0.7 Å of both atoms' shortest: Ti–Mo 48.8 per nm² at 2.78–3.39 Å, Ti–Hf 4.1 per nm² at 3.63 Å", "structure": {"cell_A": [[5.328, 0.0, 0.0], [-2.664, 4.614, 0.0], [0.0, 0.0, 38.4]], "symbols": "Hf Mo Hf Mo Mo Mo Hf Mo Hf Mo Mo Mo Hf Mo Hf Mo Mo Mo Al Ti C Ti Al Ti C Ti Al Ti C Ti Al Ti C Ti Al Ti C Ti Al Ti C Ti", "substrate_atoms": 18, "positions_from_the_learned_potential_A": [[2.67, 1.55, 6.85], [0.01, 0.0, 7.26], [0.01, 3.08, 7.78], [4.0, 0.77, 9.38], [1.34, 0.77, 9.38], [2.67, 3.07, 9.38], [0.0, 3.08, 11.01], [2.66, 1.54, 11.53], [-0.0, 0.0, 12.07], [1.34, 2.3, 13.7], [4.0, 2.3, 13.7], [2.67, 0.0, 13.7], [0.0, 0.0, 15.32], [0.0, 3.08, 15.84], [2.66, 1.54, 16.42], [-1.36, 3.84, 17.98], [1.34, 3.86, 17.98], [0.01, 1.51, 17.98], [0.89, 1.53, 31.55], [-0.01, 3.07, 29.33], [1.77, 3.07, 28.17], [0.88, 1.53, 27.03], [-0.01, 3.07, 24.79], [0.9, 1.52, 22.53], [1.78, 3.05, 21.41], [-0.01, 3.07, 20.32], [3.55, 3.07, 31.55], [2.66, 4.6, 29.33], [-0.89, 4.6, 28.17], [3.55, 3.07, 27.03], [2.66, 4.61, 24.79], [3.54, 3.05, 22.53], [1.78, 0.01, 21.41], [2.66, 4.61, 20.3], [0.89, 4.6, 31.55], [2.66, 1.53, 29.33], [4.43, 1.53, 28.17], [0.88, 4.6, 27.03], [2.66, 1.53, 24.79], [3.54, 0.0, 22.53], [4.41, 1.53, 21.41], [2.66, 1.53, 20.05]], "relaxed_positions_A": [[2.67, 1.55, 6.85], [0.01, 0.0, 7.26], [0.01, 3.08, 7.78], [4.0, 0.77, 9.38], [1.34, 0.77, 9.38], [2.67, 3.07, 9.38], [0.0, 3.08, 11.01], [2.66, 1.54, 11.53], [0.0, 0.0, 12.07], [1.33, 2.31, 13.7], [3.99, 2.31, 13.7], [2.66, 0.0, 13.7], [-0.0, -0.0, 15.33], [0.0, 3.07, 15.85], [2.66, 1.54, 16.46], [-1.35, 3.84, 18.01], [1.34, 3.86, 18.01], [0.01, 1.52, 18.01], [0.89, 1.52, 31.63], [-0.01, 3.06, 29.41], [1.77, 3.06, 28.25], [0.88, 1.53, 27.11], [-0.01, 3.06, 24.87], [0.9, 1.53, 22.59], [1.78, 3.06, 21.48], [-0.0, 3.07, 20.36], [3.55, 3.06, 31.63], [2.66, 4.6, 29.41], [-0.89, 4.6, 28.25], [3.55, 3.06, 27.11], [2.66, 4.6, 24.87], [3.54, 3.05, 22.59], [1.78, 0.01, 21.48], [2.66, 4.61, 20.35], [0.89, 4.6, 31.63], [2.66, 1.52, 29.41], [4.43, 1.52, 28.25], [0.88, 4.6, 27.11], [2.66, 1.53, 24.87], [3.54, 0.01, 22.59], [4.42, 1.53, 21.47], [2.66, 1.53, 20.09]], "largest_force_eV_per_A": 0.022}, "run_times": ["structure search with the learned potential PET-MAD and D3 (42 atoms): 125 s on 16 vCPUs (AMD EPYC).", "r²SCAN+rVV10 relaxation of a slab in our DFT code, 7 runs (18 to 42 atoms): 30 to 131 s each on 16 vCPUs (AMD EPYC, Intel Xeon).", "r²SCAN+rVV10 single point of a slab in our DFT code, 7 runs (18 to 42 atoms): 22 to 139 s each on 16 vCPUs (AMD EPYC, Intel Xeon)."]}